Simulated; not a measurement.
{"step": "SiCl3I* → SiCl3* + I*", "face": "CoSi₂(110)", "about": "Part of a network of reactions for the thermal atomic layer deposition of CoSi2 on itself. The slab was cut from the crystal at rev-vdW-DF2's lattice (a = 5.349 Å), and is 7.6 Å thick, with its lowest 60% of atoms held and Co and Si outermost. In rev-vdW-DF2 its surface energy is 16% above that of the lowest face that was tried, (111), at chemical potentials midway between those of the film's equilibria with its two neighbouring solids. In rev-vdW-DF2's tests of this slab with Cl, CO and an adatom, a finer k-mesh than the energies' moved an energy of adsorption by up to 0.03 eV (1.8%), a wider cell (where the site was the same) by 0.02 eV (1.3%), and more held layers by 0.03 eV (1.8%), where the percentages are of those energies' mean size.", "method": "Plane-wave PAW DFT in our DFT code. rev-vdW-DF2 made the structures and vibrations, from starts that learned potentials proposed, and r²SCAN+rVV10, optB88-vdW and RPBE are single points on those structures. optB88-vdW is close kin to rev-vdW-DF2, so their agreement shows little, and RPBE has no dispersion, so it binds large fragments too weakly. A star marks what is adsorbed. Each fragment is alone in its cell on a clean face, where a film that grows is crowded and rough. Energies are electronic, with no zero-point energy unless they say so. The slab is Co30Si60, with its lowest 54 atoms held, in a cell of 1.21 nm² by 27.5 Å, with a dipole correction. Its k-mesh is 2×2 shifted for structures and 3×3 shifted for energies, which are extrapolated from a Gaussian smearing of 0.2 eV. Each energy had a search for lower electronic states. rev-vdW-DF2's also tested for a magnet, and the other methods have spin only where it found one. Wavenumbers are with the slab held still, so by the reduced mass the stretch of a bond to one of its atoms is too low, by up to about half where that atom is much the lighter. Reactants and products are each at their lowest found, and apart, from runs that aren't among those timed here. For a metal complex that any cycle doses, a whole silane, H2, O2, O3 and N2O, that is only among the forms in which it lands from the gas. Free molecules and solids were relaxed in rev-vdW-DF2 too, in cells and meshes of their own, and each method has one cutoff for them and the slab. Atoms count as bonded within 1.22 times the sum of their covalent radii plus 0.1 Å, and hollows of different stacking aren't told apart.", "search": "The learned potential PET-MAD began 18 scans and 40 guesses with the bonds half made, and refined the lowest, which it also tried at 24 other places. Another learned potential climbed from 32 copies of the lowest tops. DFT tried 3 of the lowest paths, and a lower one may exist. Moves between sites and conformers are taken to be faster than the step. One calculator jumped between all these structures, which is the likely cause of any warning on its trajectory's energy.", "known_errors": ["Against 15 barriers of small molecules on Ru, Rh, Ir and NiAl, derived from measurements (three are those of functionals that match molecular beams, one of them RPBE), the mean absolute error was 0.41 eV (46% of the mean size) in rev-vdW-DF2, 0.50 (55%) in r²SCAN+rVV10, 0.35 (39%) in optB88-vdW and 0.16 (18%) in RPBE. On average rev-vdW-DF2 put the 7 from the gas 0.56 eV (77%) too low, the 5 splittings on the surface 0.29 eV (31%) too low and the 3 recombinations 0.28 eV (22%) too high. In rev-vdW-DF2, 29 differences between them of over 0.2 eV (0.87 on average) were 58% off, and 86% had the right sign. So rev-vdW-DF2 missed our pass mark (0.2 eV and 25%, with differences under 50% off and 85% right in sign). RPBE met it. Trends between faces are barely tested. No measured case had a halogen, a precursor or a large ligand, or was on Mo or a silicide.", "A random 162 steps were searched again on PET-MAD alone, about three times as hard and from another seed. In rev-vdW-DF2 its top was over 0.1 eV lower (about 14% of a typical barrier) in 24, and that much higher in 11. Only 10 of the lower ones were converged saddles that lead to the products, and those were at most 0.5 eV lower.", "As a test of the program alone, VASP made r²SCAN+rVV10 single points on the same structures for 1099 steps of smaller fragments without spin. Its barriers differed from our DFT code's by a mean 0.004 eV (0.6% of their mean size), and by at most 0.03."], "outcome": "The top is a saddle that was converged on DFT's forces, with a negative curvature along its mode. DFT relaxations from its two sides gave the structures before and after it. Those could stop at 0.05 eV/Å, so either may be a shelf and no true minimum.", "top_above_the_reactants_eV": {"rev-vdW-DF2": 0.32, "r²SCAN+rVV10": 0.45, "optB88-vdW": 0.33, "RPBE": 0.6, "range": "0.28 eV, 66% of their mean size (0.13 eV without RPBE)"}, "top_above_the_free_molecule_eV": {"rev-vdW-DF2": -0.39, "r²SCAN+rVV10": -0.36, "optB88-vdW": -0.46, "RPBE": 0.74, "range": "1.20 eV, 246% of their mean size (0.10 eV without RPBE)", "signs": "differ, but only by RPBE's"}, "reaction_energy_eV": {"rev-vdW-DF2": -1.26, "r²SCAN+rVV10": -1.43, "optB88-vdW": -1.16, "RPBE": -0.85, "range": "0.58 eV, 49% of their mean size (0.27 eV without RPBE)", "signs": "agree"}, "rates": {"about": "By transition-state theory, at kT/h over the highest in free energy of the top and the two sides, with no tunnelling, diffusion or count of equivalent paths. Where two fragments meet, a constant is per site, and is to be multiplied by both coverages. The adsorbate's atoms vibrate harmonically on a rigid slab, with imaginary modes and those under 50 cm⁻¹ raised to that, which understates the entropy of what is loosely bound.", "°C": [200, 300, 400], "forward": {"rev-vdW-DF2_zero_point_change_to_the_top_eV": -0.02, "rev-vdW-DF2_prefactor_over_the_top_at_300_°C_per_s": "1.8e+12", "log10_rate_constant_per_s": {"rev-vdW-DF2": [9.1, 9.6, 10.1], "r²SCAN+rVV10": [7.7, 8.5, 9.1], "optB88-vdW": [8.9, 9.5, 10.0], "RPBE": [6.1, 7.2, 8.0], "range": [3.0, 2.4, 2.1], "range_without_RPBE": [1.4, 1.1, 1.0]}}, "backward": {"rev-vdW-DF2_zero_point_change_to_the_top_eV": 0.0, "rev-vdW-DF2_prefactor_over_the_top_at_300_°C_per_s": "1.4e+12", "log10_rate_constant_per_s": {"rev-vdW-DF2": [-4.7, -1.7, 0.3], "r²SCAN+rVV10": [-7.8, -4.3, -1.9], "optB88-vdW": [-3.8, -1.0, 1.0], "RPBE": [-3.3, -0.6, 1.3], "range": [4.5, 3.7, 3.2], "range_without_RPBE": [4.0, 3.3, 2.9]}}, "from_the_gas": {"about": "Of an ideal gas that is trapped at every collision, and then either leaves or takes this step, on 15 sites a nm².", "collisions_per_site_and_s_at_10_Pa": [5000.0, 4500.0, 4200.0], "log10_chance_per_collision": {"rev-vdW-DF2": [-0.8, -1.3, -1.7], "r²SCAN+rVV10": [-1.1, -1.6, -1.9], "optB88-vdW": [-0.3, -0.8, -1.2], "RPBE": [-12.8, -11.2, -10.1], "range": [12.5, 10.4, 8.9], "range_without_RPBE": [0.8, 0.8, 0.7]}}}, "in_rev-vdW-DF2": {"apart": {"SiCl3I*": "I to 1 Co", "SiCl3*": "Si to 1 Co", "I*": "I to 1 Co and 1 Si"}, "along_the_path": {"before": {"eV_against_the_top_on_the_structures_mesh": -0.28, "parting_Si2–I5_Å": 2.49, "bonded": "I to 1 Co"}, "top": {"eV_against_the_top_on_the_structures_mesh": 0.0, "parting_Si2–I5_Å": 2.61, "bonded": "Cl to 1 Co; I to 1 Co"}, "after": {"eV_against_the_top_on_the_structures_mesh": -1.23, "parting_Si2–I5_Å": 4.18, "bonded": "Si to 1 Si; Cl to 1 Co; I to 1 Co and 1 Si"}}, "at_the_top": {"bonds_to_the_slab_Å": {"Cl4–Co(s)": [2.42], "I5–Co(s)": [2.57]}, "own_bonds_Å": {"Cl1–Si2": 2.07, "Si2–Cl3": 2.08, "Si2–Cl4": 2.13, "Si2–I5": 2.61}, "bader_charge_e": -0.14, "bader_charges_e": {"Cl1": -0.71, "Si2": 2.15, "Cl3": -0.71, "Cl4": -0.68, "I5": -0.18}, "work_function_eV": {"clean": 5.09, "with_it": 5.07}, "d_band_centre_of_the_bonded_atoms_when_clean_eV": -1.17, "largest_move_of_a_slab_atom_Å": 0.13, "wavenumbers_cm-1": "75i 28 34 46 59 76 92 117 131 155 201 240 405 478 515", "structure_Å": "Cl1 0.00 0.00 3.23; Si2 1.69 1.19 3.17; Cl3 2.12 1.37 5.20; Cl4 3.43 0.12 2.54; I5 1.97 3.74 2.67; Co(s) 3.35 0.22 0.12; Co(s) 2.09 3.79 0.10"}}, "notes": ["SiCl3I* is taken as it lands from the gas, with no full bond from its Si to the slab. A form with one may be much lower, and may be the one in which it lands on another face.", "In RPBE the reactant lies above the free molecule at this structure, so that method's rates here mean little."], "run_times": ["a search for a fragment's poses with the learned potential PET-MAD (95 atoms): 922 s on 16 vCPUs (Intel Xeon).", "a search for a step's saddles with the learned potential PET-MAD (95 atoms): 2,352 s on 16 vCPUs (Intel Xeon).", "rev-vdW-DF2 search for a saddle and its ends in our DFT code, with the learned potential PET-MAD choosing the steps, 2 runs (95 atoms): 624 to 886 s each on 16 vCPUs (AMD EPYC).", "rev-vdW-DF2 relaxation of a slab in our DFT code (90 atoms): 25 s on 16 vCPUs (AMD EPYC).", "rev-vdW-DF2 single point on a slab in our DFT code, with a search for lower electronic states, 3 runs (90 to 95 atoms): 54 to 509 s each on 16 vCPUs (AMD EPYC, Intel Xeon).", "r²SCAN+rVV10 single point on a slab in our DFT code, with a search for lower electronic states, 2 runs (90 to 95 atoms): 262 to 304 s each on 16 vCPUs (Intel Xeon).", "optB88-vdW single point on a slab in our DFT code, with a search for lower electronic states, 2 runs (90 to 95 atoms): 67 to 86 s each on 16 vCPUs (AMD EPYC).", "RPBE single point on a slab in our DFT code, with a search for lower electronic states, 2 runs (90 to 95 atoms): 65 to 144 s each on 16 vCPUs (AMD EPYC, Intel Xeon).", "searches for saddles and their ends with a learned potential, and not DFT (95 atoms): 32 s on one shared H100.", "rev-vdW-DF2 force constants of an adsorbate by finite differences in our DFT code (95 atoms): 441 s on 16 vCPUs (AMD EPYC)."]}